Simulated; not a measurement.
{"material": "amorphous GaYO₃ on 3C-SiC", "family": "amorphous insulators on silicon, germanium and other cubic channels", "design": {"channel": "3C-SiC", "host": "Ga", "guest": "Y", "share": 0.5, "nitrogen": 0}, "what": "one periodic stack of amorphous GaYO₃ and 3C-SiC(001), with two interfaces", "formula": "Ga17Y17C60O71Si70", "method": "A stack is periodic, with two abrupt interfaces on 3C-SiC(001), and has no native oxide, interlayer, hydrogen or fixed charge. Both of the channel's faces end in Si. The insulator has just enough extra anions to take the electrons of the faces' cut bonds. The insulator was melted and quenched between the faces by the learned potential PET-MAD, with every mass set to 25 u, under restraints that keep the channel whole, its back bonds free of anions, the anions apart and the film unpolarised. Then r²SCAN relaxed it for up to about eight steps at one k-point, with the channel's inner planes held, and lined up the two sides by the potentials at their atoms. The insulator's edges are medians over 6 cells of the glass alone, which PET-MAD quenched and r²SCAN relaxed. They are from PBE0 with 1/ε∞ of exact exchange, in one snapshot of PET-MAD's zero-point and 300 K vibrations. The channel's edges are HSE06's at r²SCAN's lattice, with the valence edge raised as spin–orbit coupling raises r²SCAN's. The code is our DFT code, but for the channel's lattice and spin–orbit shift and the glass's ε∞, which are VASP's.", "check_against_measurements": {"summary": "This method failed its check, against internal photoemission from one group on 12 channels and photoemission from seven groups on silicon. Between channels, a change in the insulator's conduction edge over the channel's valence edge was 0.68 eV off (root mean square), where 0.5 was allowed and predicting no change gives 0.70. A change of insulator was 0.69 eV off for electrons, against 0.64, and 0.87 for holes, against 0.92. Without silica, both were about twice as far off as predicting no change. Against internal photoemission, the conduction edges of insulators other than silica lay 0.5 eV too low on silicon, on average, and 0.5 eV too high on germanium. Barriers for holes were 0.7 eV too high on average, and Al₂O₃'s and HfO₂'s on silicon 0.9 to 2.3 eV too high. Nine of the alloy channels weren't compared, SiGe among them. The channel's gap, which the barrier for electrons subtracts, is unchecked, as are the density, the permittivity and the bonds.", "properties": {}}, "caveats": ["The potential feels no long-range field, and it sets where the ions near the interface end up, and so the interface's dipole. Melting eight pairs again in r²SCAN moved their mean barriers by up to 0.7 eV, and the standard errors leave that out.", "A stack has a gap if r²SCAN gives it over 0.3 eV at its one k-point. The others are averaged in, and the mean is unsound if they are the majority.", "By our own rule, a cell is partly crystallised if its cations' strongest Bragg peak is over half a perfect crystal's. Glassy ones have 0.15 to 0.4 of it, and some lie between.", "The hybrid's gaps of these glasses can miss those of real films by about 2 eV either way. Silica's is 9.9 eV against a measured 8.9 (Afanas'ev and Stesmans, 2000)."], "this_stack": {"electron_barrier_ev": 1.064, "hole_barrier_ev": 2.139, "r2scan_gap_at_one_k_point_ev": 2.565}, "mean_of_all_stacks": {"electron_barrier_ev": 1.646, "hole_barrier_ev": 1.557, "percent_with_a_gap": 100.0}, "partly_crystallised": false, "strongest_bragg_peak_of_the_cations": 0.399, "mean_atom_of_the_channel_faces": {"bonds_to_insulator_anions": 2.05, "bonds_to_insulator_cations": 0.0, "bonds_along_the_face": 0.0, "share_with_under_four_bonds": 0.0}, "largest_force_left_ev_angstrom": 0.13, "quench_ps": 13.8, "structure_from_learned_potential": {"lattice_angstrom": [[8.708, 4.354, 0.0], [-4.354, 8.708, 0.0], [0.0, 0.0, 30.36]], "sites_fractional": [["Si", 0.9773, 0.9847, 0.4333], ["Si", 0.3206, 0.1198, 0.4345], ["Si", 0.1778, 0.3955, 0.4249], ["Si", 0.4719, 0.4823, 0.4376], ["Si", 0.4013, 0.7928, 0.4418], ["Si", 0.6928, 0.8991, 0.4241], ["Si", 0.6118, 0.2058, 0.4279], ["Si", 0.8962, 0.3002, 0.4277], ["Si", 0.8188, 0.6115, 0.4269], ["Si", 0.097, 0.6993, 0.4199], ["C", 0.2496, 0.2487, 0.3936], ["C", 0.3463, 0.952, 0.4016], ["C", 0.4475, 0.6448, 0.4009], ["C", 0.5466, 0.3536, 0.3954], ["C", 0.6514, 0.0543, 0.3921], ["C", 0.7518, 0.7503, 0.3912], ["C", 0.8475, 0.4519, 0.3934], ["C", 0.951, 0.1441, 0.3965], ["C", 0.0429, 0.8551, 0.3921], ["C", 0.1453, 0.5462, 0.3894], ["Si", 0.1002, 0.1951, 0.3589], ["Si", 0.2014, 0.9048, 0.3605], ["Si", 0.303, 0.5993, 0.359], ["Si", 0.3998, 0.3007, 0.3581], ["Si", 0.496, 0.0, 0.3599], ["Si", 0.5956, 0.6957, 0.3602], ["Si", 0.6956, 0.4029, 0.3587], ["Si", 0.8015, 0.0999, 0.3577], ["Si", 0.8981, 0.8014, 0.356], ["Si", 0.9956, 0.4981, 0.356], ["C", 0.15, 0.05, 0.3227], ["C", 0.45, 0.15, 0.3227], ["C", 0.35, 0.45, 0.3227], ["C", 0.65, 0.55, 0.3227], ["C", 0.55, 0.85, 0.3227], ["C", 0.85, 0.95, 0.3227], ["C", 0.75, 0.25, 0.3227], ["C", 0.05, 0.35, 0.3227], ["C", 0.95, 0.65, 0.3227], ["C", 0.25, 0.75, 0.3227], ["Si", 0.0, 0.0, 0.2868], ["Si", 0.3, 0.1, 0.2868], ["Si", 0.2, 0.4, 0.2868], ["Si", 0.5, 0.5, 0.2868], ["Si", 0.4, 0.8, 0.2868], ["Si", 0.7, 0.9, 0.2868], ["Si", 0.6, 0.2, 0.2868], ["Si", 0.9, 0.3, 0.2868], ["Si", 0.8, 0.6, 0.2868], ["Si", 0.1, 0.7, 0.2868], ["C", 0.25, 0.25, 0.251], ["C", 0.35, 0.95, 0.251], ["C", 0.45, 0.65, 0.251], ["C", 0.55, 0.35, 0.251], ["C", 0.65, 0.05, 0.251], ["C", 0.75, 0.75, 0.251], ["C", 0.85, 0.45, 0.251], ["C", 0.95, 0.15, 0.251], ["C", 0.05, 0.85, 0.251], ["C", 0.15, 0.55, 0.251], ["Si", 0.1, 0.2, 0.2151], ["Si", 0.2, 0.9, 0.2151], ["Si", 0.3, 0.6, 0.2151], ["Si", 0.4, 0.3, 0.2151], ["Si", 0.5, 1.0, 0.2151], ["Si", 0.6, 0.7, 0.2151], ["Si", 0.7, 0.4, 0.2151], ["Si", 0.8, 0.1, 0.2151], ["Si", 0.9, 0.8, 0.2151], ["Si", 1.0, 0.5, 0.2151], ["C", 0.15, 0.05, 0.1793], ["C", 0.45, 0.15, 0.1793], ["C", 0.35, 0.45, 0.1793], ["C", 0.65, 0.55, 0.1793], ["C", 0.55, 0.85, 0.1793], ["C", 0.85, 0.95, 0.1793], ["C", 0.75, 0.25, 0.1793], ["C", 0.05, 0.35, 0.1793], ["C", 0.95, 0.65, 0.1793], ["C", 0.25, 0.75, 0.1793], ["Si", 0.0, 0.0, 0.1434], ["Si", 0.3, 0.1, 0.1434], ["Si", 0.2, 0.4, 0.1434], ["Si", 0.5, 0.5, 0.1434], ["Si", 0.4, 0.8, 0.1434], ["Si", 0.7, 0.9, 0.1434], ["Si", 0.6, 0.2, 0.1434], ["Si", 0.9, 0.3, 0.1434], ["Si", 0.8, 0.6, 0.1434], ["Si", 0.1, 0.7, 0.1434], ["C", 0.25, 0.25, 0.1076], ["C", 0.35, 0.95, 0.1076], ["C", 0.45, 0.65, 0.1076], ["C", 0.55, 0.35, 0.1076], ["C", 0.65, 0.05, 0.1076], ["C", 0.75, 0.75, 0.1076], ["C", 0.85, 0.45, 0.1076], ["C", 0.95, 0.15, 0.1076], ["C", 0.05, 0.85, 0.1076], ["C", 0.15, 0.55, 0.1076], ["Si", 0.0975, 0.1989, 0.0704], ["Si", 0.1998, 0.9003, 0.0676], ["Si", 0.3022, 0.5998, 0.0723], ["Si", 0.3993, 0.2939, 0.0716], ["Si", 0.4956, 0.9965, 0.0703], ["Si", 0.601, 0.6968, 0.0729], ["Si", 0.6999, 0.3995, 0.0728], ["Si", 0.7992, 0.102, 0.0723], ["Si", 0.9028, 0.8044, 0.0708], ["Si", 0.9992, 0.5059, 0.0723], ["C", 0.1399, 0.0504, 0.0282], ["C", 0.4413, 0.1426, 0.0314], ["C", 0.3529, 0.4462, 0.0384], ["C", 0.6525, 0.5473, 0.0368], ["C", 0.5509, 0.8429, 0.0367], ["C", 0.8485, 0.9562, 0.0358], ["C", 0.747, 0.2515, 0.0362], ["C", 0.0467, 0.3561, 0.0379], ["C", 0.9544, 0.6569, 0.0337], ["C", 0.2587, 0.7456, 0.0335], ["Si", 0.9695, 0.0271, 0.9914], ["Si", 0.2777, 0.1208, 0.9898], ["Si", 0.1991, 0.406, 0.005], ["Si", 0.5052, 0.4817, 0.003], ["Si", 0.4203, 0.7695, 0.9973], ["Si", 0.6997, 0.8971, 0.0041], ["Si", 0.599, 0.1944, 0.0009], ["Si", 0.8946, 0.3195, 0.0025], ["Si", 0.7988, 0.6062, 0.0014], ["Si", 0.1139, 0.6875, 0.9965], ["O", 0.5965, 0.2461, 0.5417], ["Y", 0.8797, 0.9191, 0.5391], ["Y", 0.2644, 0.8288, 0.9057], ["O", 0.1545, 0.5362, 0.9753], ["Ga", 0.9834, 0.1554, 0.6182], ["Ga", 0.246, 0.303, 0.737], ["O", 0.7414, 0.7523, 0.9755], ["Ga", 0.5851, 0.6349, 0.8419], ["O", 0.9418, 0.1884, 0.9734], ["O", 0.9938, 0.1174, 0.5579], ["O", 0.8963, 0.9789, 0.8538], ["Ga", 0.2397, 0.1696, 0.8854], ["O", 0.262, 0.0623, 0.9392], ["O", 0.5537, 0.3403, 0.9749], ["O", 0.0346, 0.8707, 0.7765], ["O", 0.0376, 0.3542, 0.453], ["O", 0.8283, 0.4295, 0.5532], ["O", 0.8718, 0.6441, 0.775], ["O", 0.8237, 0.94, 0.4555], ["O", 0.236, 0.1575, 0.4796], ["Y", 0.8964, 0.3188, 0.7035], ["O", 0.4586, 0.6159, 0.9749], ["O", 0.3712, 0.4094, 0.7699], ["Y", 0.4225, 0.7134, 0.7245], ["O", 0.8534, 0.8757, 0.6098], ["O", 0.6525, 0.7392, 0.6966], ["O", 0.6111, 0.4408, 0.8329], ["O", 0.1015, 0.6844, 0.6444], ["O", 0.3426, 0.89, 0.6826], ["Ga", 0.722, 0.7346, 0.7546], ["O", 0.3392, 0.1063, 0.5574], ["O", 0.3997, 0.7536, 0.4976], ["Ga", 0.6413, 0.4123, 0.5718], ["O", 0.6598, 0.3883, 0.7207], ["O", 0.5319, 0.0583, 0.6218], ["O", 0.1048, 0.0207, 0.6403], ["O", 0.7555, 0.2503, 0.4538], ["O", 0.0925, 0.4129, 0.7319], ["Y", 0.9342, 0.5186, 0.6122], ["Y", 0.2665, 0.5373, 0.8269], ["Y", 0.2425, 0.9139, 0.7954], ["O", 0.0514, 0.972, 0.4809], ["O", 0.7425, 0.923, 0.767], ["Y", 0.3053, 0.9491, 0.6128], ["O", 0.1526, 0.8902, 0.5577], ["O", 0.3358, 0.2368, 0.6856], ["O", 0.9171, 0.8673, 0.6979], ["O", 0.1121, 0.7843, 0.9547], ["O", 0.4539, 0.3915, 0.5949], ["O", 0.5667, 0.088, 0.7078], ["Ga", 0.7975, 0.5884, 0.523], ["O", 0.943, 0.6965, 0.5405], ["O", 0.631, 0.9223, 0.5435], ["Y", 0.932, 0.7677, 0.8345], ["O", 0.6511, 0.0438, 0.9747], ["O", 0.8692, 0.5485, 0.6839], ["Ga", 0.0103, 0.8557, 0.6437], ["O", 0.9156, 0.953, 0.9473], ["Y", 0.5384, 0.2739, 0.6585], ["Ga", 0.5611, 0.3907, 0.7738], ["O", 0.0879, 0.2545, 0.8618], ["Ga", 0.5934, 0.0418, 0.7673], ["Y", 0.8981, 0.1865, 0.8374], ["Ga", 0.5248, 0.76, 0.5433], ["Y", 0.0376, 0.6504, 0.7264], ["O", 0.7059, 0.425, 0.6318], ["O", 0.4249, 0.8602, 0.9539], ["Ga", 0.3677, 0.0541, 0.712], ["O", 0.7173, 0.7492, 0.8632], ["O", 0.723, 0.6068, 0.469], ["Ga", 0.5402, 0.0817, 0.5609], ["O", 0.6984, 0.1669, 0.8795], ["O", 0.2404, 0.6784, 0.7639], ["O", 0.4488, 0.9192, 0.765], ["O", 0.8277, 0.1414, 0.6573], ["O", 0.6383, 0.6167, 0.5576], ["O", 0.4751, 0.1606, 0.4561], ["O", 0.245, 0.2802, 0.9741], ["Y", 0.7047, 0.9495, 0.6601], ["O", 0.4084, 0.6685, 0.8588], ["Y", 0.3719, 0.3338, 0.5254], ["Y", 0.3216, 0.5574, 0.6181], ["O", 0.223, 0.7423, 0.4508], ["Ga", 0.9207, 0.9846, 0.7469], ["Y", 0.1805, 0.6987, 0.5239], ["O", 0.3766, 0.2945, 0.8698], ["Y", 0.7422, 0.9544, 0.9046], ["O", 0.0183, 0.333, 0.6368], ["O", 0.2644, 0.9983, 0.8578], ["O", 0.2411, 0.1141, 0.7547], ["O", 0.3051, 0.444, 0.4557], ["O", 0.526, 0.4507, 0.4863], ["O", 0.5885, 0.2046, 0.7966], ["Ga", 0.668, 0.5471, 0.6798], ["O", 0.5601, 0.859, 0.4512], ["O", 0.4665, 0.5463, 0.675], ["O", 0.1341, 0.7014, 0.8524], ["O", 0.389, 0.7491, 0.5878], ["Ga", 0.1596, 0.0594, 0.5276], ["O", 0.5722, 0.6431, 0.7779], ["O", 0.2223, 0.5036, 0.5551], ["Ga", 0.5552, 0.2657, 0.8579], ["O", 0.9065, 0.1657, 0.7604], ["O", 0.8462, 0.4616, 0.9753], ["O", 0.9682, 0.652, 0.4504]]}, "structure_after_r2scan": {"lattice_angstrom": [[8.708, 4.354, 0.0], [-4.354, 8.708, 0.0], [0.0, 0.0, 30.36]], "sites_fractional": [["Si", 0.9799, 0.9859, 0.4334], ["Si", 0.3236, 0.1185, 0.4342], ["Si", 0.182, 0.396, 0.4261], ["Si", 0.4763, 0.4812, 0.4366], ["Si", 0.4053, 0.7894, 0.4419], ["Si", 0.695, 0.9001, 0.4249], ["Si", 0.6155, 0.2062, 0.4273], ["Si", 0.899, 0.3006, 0.4278], ["Si", 0.8195, 0.6126, 0.4277], ["Si", 0.1003, 0.7003, 0.4215], ["C", 0.2516, 0.249, 0.3943], ["C", 0.3481, 0.9521, 0.4017], ["C", 0.4497, 0.6436, 0.4009], ["C", 0.5481, 0.3524, 0.3948], ["C", 0.653, 0.0538, 0.3924], ["C", 0.7525, 0.7509, 0.3919], ["C", 0.8485, 0.4528, 0.394], ["C", 0.9525, 0.1444, 0.3965], ["C", 0.0449, 0.8546, 0.3927], ["C", 0.1481, 0.5468, 0.3906], ["Si", 0.1015, 0.1957, 0.3591], ["Si", 0.2021, 0.9047, 0.3606], ["Si", 0.3037, 0.5991, 0.3592], ["Si", 0.4006, 0.3006, 0.358], ["Si", 0.4974, 0.0003, 0.36], ["Si", 0.5972, 0.6961, 0.3602], ["Si", 0.6973, 0.4031, 0.3587], ["Si", 0.8025, 0.0998, 0.3578], ["Si", 0.8992, 0.8014, 0.3564], ["Si", 0.9976, 0.4993, 0.3567], ["C", 0.15, 0.05, 0.3227], ["C", 0.45, 0.15, 0.3227], ["C", 0.35, 0.45, 0.3227], ["C", 0.65, 0.55, 0.3227], ["C", 0.55, 0.85, 0.3227], ["C", 0.85, 0.95, 0.3227], ["C", 0.75, 0.25, 0.3227], ["C", 0.05, 0.35, 0.3227], ["C", 0.95, 0.65, 0.3227], ["C", 0.25, 0.75, 0.3227], ["Si", 0.0, 0.0, 0.2868], ["Si", 0.3, 0.1, 0.2868], ["Si", 0.2, 0.4, 0.2868], ["Si", 0.5, 0.5, 0.2868], ["Si", 0.4, 0.8, 0.2868], ["Si", 0.7, 0.9, 0.2868], ["Si", 0.6, 0.2, 0.2868], ["Si", 0.9, 0.3, 0.2868], ["Si", 0.8, 0.6, 0.2868], ["Si", 0.1, 0.7, 0.2868], ["C", 0.25, 0.25, 0.251], ["C", 0.35, 0.95, 0.251], ["C", 0.45, 0.65, 0.251], ["C", 0.55, 0.35, 0.251], ["C", 0.65, 0.05, 0.251], ["C", 0.75, 0.75, 0.251], ["C", 0.85, 0.45, 0.251], ["C", 0.95, 0.15, 0.251], ["C", 0.05, 0.85, 0.251], ["C", 0.15, 0.55, 0.251], ["Si", 0.1, 0.2, 0.2151], ["Si", 0.2, 0.9, 0.2151], ["Si", 0.3, 0.6, 0.2151], ["Si", 0.4, 0.3, 0.2151], ["Si", 0.5, 1.0, 0.2151], ["Si", 0.6, 0.7, 0.2151], ["Si", 0.7, 0.4, 0.2151], ["Si", 0.8, 0.1, 0.2151], ["Si", 0.9, 0.8, 0.2151], ["Si", 1.0, 0.5, 0.2151], ["C", 0.15, 0.05, 0.1793], ["C", 0.45, 0.15, 0.1793], ["C", 0.35, 0.45, 0.1793], ["C", 0.65, 0.55, 0.1793], ["C", 0.55, 0.85, 0.1793], ["C", 0.85, 0.95, 0.1793], ["C", 0.75, 0.25, 0.1793], ["C", 0.05, 0.35, 0.1793], ["C", 0.95, 0.65, 0.1793], ["C", 0.25, 0.75, 0.1793], ["Si", 0.0, 0.0, 0.1434], ["Si", 0.3, 0.1, 0.1434], ["Si", 0.2, 0.4, 0.1434], ["Si", 0.5, 0.5, 0.1434], ["Si", 0.4, 0.8, 0.1434], ["Si", 0.7, 0.9, 0.1434], ["Si", 0.6, 0.2, 0.1434], ["Si", 0.9, 0.3, 0.1434], ["Si", 0.8, 0.6, 0.1434], ["Si", 0.1, 0.7, 0.1434], ["C", 0.25, 0.25, 0.1076], ["C", 0.35, 0.95, 0.1076], ["C", 0.45, 0.65, 0.1076], ["C", 0.55, 0.35, 0.1076], ["C", 0.65, 0.05, 0.1076], ["C", 0.75, 0.75, 0.1076], ["C", 0.85, 0.45, 0.1076], ["C", 0.95, 0.15, 0.1076], ["C", 0.05, 0.85, 0.1076], ["C", 0.15, 0.55, 0.1076], ["Si", 0.098, 0.199, 0.0704], ["Si", 0.2004, 0.9, 0.0678], ["Si", 0.3025, 0.5997, 0.0722], ["Si", 0.3995, 0.2939, 0.0716], ["Si", 0.4963, 0.9964, 0.0704], ["Si", 0.6013, 0.697, 0.0729], ["Si", 0.7001, 0.3994, 0.0727], ["Si", 0.7994, 0.1019, 0.0724], ["Si", 0.9029, 0.8043, 0.0708], ["Si", 0.9997, 0.5059, 0.0722], ["C", 0.1419, 0.0502, 0.0288], ["C", 0.4426, 0.1423, 0.0318], ["C", 0.3529, 0.446, 0.0387], ["C", 0.6527, 0.5475, 0.0372], ["C", 0.5521, 0.8433, 0.0371], ["C", 0.849, 0.9561, 0.0364], ["C", 0.7477, 0.2514, 0.0367], ["C", 0.0471, 0.356, 0.0383], ["C", 0.9554, 0.6572, 0.0338], ["C", 0.2594, 0.7458, 0.0338], ["Si", 0.9729, 0.0274, 0.9933], ["Si", 0.2811, 0.1206, 0.9908], ["Si", 0.1991, 0.4055, 0.0054], ["Si", 0.5053, 0.4816, 0.0035], ["Si", 0.4219, 0.7696, 0.9983], ["Si", 0.7003, 0.8976, 0.0042], ["Si", 0.6004, 0.1942, 0.0015], ["Si", 0.8952, 0.3191, 0.0031], ["Si", 0.7996, 0.6059, 0.002], ["Si", 0.1158, 0.6879, 0.9966], ["O", 0.6243, 0.2381, 0.5424], ["Y", 0.8944, 0.9191, 0.5392], ["Y", 0.2752, 0.8284, 0.9065], ["O", 0.1546, 0.5356, 0.976], ["Ga", 0.0088, 0.1494, 0.6197], ["Ga", 0.2765, 0.2986, 0.7374], ["O", 0.7435, 0.7516, 0.9763], ["Ga", 0.6101, 0.6359, 0.8411], ["O", 0.9428, 0.1874, 0.9746], ["O", 0.0126, 0.1169, 0.5594], ["O", 0.9237, 0.9777, 0.8556], ["Ga", 0.266, 0.1672, 0.8855], ["O", 0.2726, 0.0624, 0.94], ["O", 0.5543, 0.3401, 0.976], ["O", 0.0645, 0.8736, 0.7776], ["O", 0.0409, 0.3524, 0.4535], ["O", 0.8513, 0.4314, 0.5528], ["O", 0.902, 0.6423, 0.7744], ["O", 0.8271, 0.9412, 0.4561], ["O", 0.2464, 0.1563, 0.4812], ["Y", 0.9265, 0.3165, 0.7035], ["O", 0.4587, 0.6158, 0.9757], ["O", 0.4004, 0.4071, 0.7702], ["Y", 0.4524, 0.7097, 0.7238], ["O", 0.8805, 0.8753, 0.6105], ["O", 0.6827, 0.7338, 0.6959], ["O", 0.6366, 0.4409, 0.8329], ["O", 0.1344, 0.689, 0.6497], ["O", 0.3784, 0.8874, 0.6817], ["Ga", 0.753, 0.732, 0.7535], ["O", 0.3677, 0.0946, 0.5562], ["O", 0.4115, 0.7387, 0.497], ["Ga", 0.6641, 0.411, 0.5716], ["O", 0.6912, 0.3871, 0.721], ["O", 0.559, 0.0545, 0.6221], ["O", 0.1329, 0.0163, 0.6413], ["O", 0.7578, 0.251, 0.4535], ["O", 0.1233, 0.4101, 0.7325], ["Y", 0.9844, 0.5093, 0.6079], ["Y", 0.2925, 0.5388, 0.8259], ["Y", 0.2737, 0.9098, 0.7958], ["O", 0.0552, 0.9783, 0.481], ["O", 0.7728, 0.9192, 0.7685], ["Y", 0.3293, 0.9433, 0.6122], ["O", 0.1706, 0.8912, 0.5577], ["O", 0.3665, 0.2322, 0.6862], ["O", 0.9415, 0.8658, 0.6991], ["O", 0.1195, 0.783, 0.9543], ["O", 0.4689, 0.3941, 0.5893], ["O", 0.5994, 0.087, 0.7082], ["Ga", 0.8171, 0.5904, 0.5233], ["O", 0.9593, 0.7029, 0.5396], ["O", 0.6504, 0.9121, 0.5437], ["Y", 0.9565, 0.7686, 0.8341], ["O", 0.6539, 0.0445, 0.975], ["O", 0.9005, 0.5428, 0.6814], ["Ga", 0.0353, 0.8535, 0.6452], ["O", 0.924, 0.95, 0.9493], ["Y", 0.5678, 0.2668, 0.6589], ["Ga", 0.5907, 0.3897, 0.7734], ["O", 0.116, 0.2528, 0.8615], ["Ga", 0.6252, 0.04, 0.7674], ["Y", 0.9263, 0.1846, 0.8377], ["Ga", 0.5419, 0.7506, 0.5409], ["Y", 0.0678, 0.6451, 0.7251], ["O", 0.7245, 0.4156, 0.6311], ["O", 0.4307, 0.8596, 0.9548], ["Ga", 0.3996, 0.0493, 0.7126], ["O", 0.7416, 0.7498, 0.8631], ["O", 0.7295, 0.6128, 0.4715], ["Ga", 0.5654, 0.0731, 0.5612], ["O", 0.7259, 0.1674, 0.8796], ["O", 0.2701, 0.678, 0.7639], ["O", 0.4797, 0.9178, 0.7647], ["O", 0.8542, 0.136, 0.6586], ["O", 0.6583, 0.614, 0.559], ["O", 0.4796, 0.163, 0.4568], ["O", 0.2453, 0.2789, 0.9752], ["Y", 0.7311, 0.9448, 0.6603], ["O", 0.4331, 0.672, 0.8573], ["Y", 0.4068, 0.3091, 0.5211], ["Y", 0.3459, 0.5535, 0.6194], ["O", 0.2265, 0.7442, 0.4528], ["Ga", 0.9498, 0.984, 0.7474], ["Y", 0.1956, 0.6966, 0.5271], ["O", 0.4059, 0.2896, 0.8717], ["Y", 0.762, 0.9543, 0.9042], ["O", 0.0484, 0.3237, 0.6388], ["O", 0.2927, 0.996, 0.8582], ["O", 0.2726, 0.1103, 0.7552], ["O", 0.3105, 0.4422, 0.4578], ["O", 0.5397, 0.4466, 0.4842], ["O", 0.6154, 0.2032, 0.7966], ["Ga", 0.7001, 0.5421, 0.6782], ["O", 0.5608, 0.8627, 0.4521], ["O", 0.4955, 0.5412, 0.6751], ["O", 0.158, 0.6991, 0.8522], ["O", 0.4032, 0.7417, 0.5853], ["Ga", 0.1707, 0.0567, 0.5272], ["O", 0.6017, 0.6436, 0.7776], ["O", 0.187, 0.5186, 0.5699], ["Ga", 0.5831, 0.2655, 0.8574], ["O", 0.9338, 0.1643, 0.7612], ["O", 0.8464, 0.4612, 0.9761], ["O", 0.9701, 0.6513, 0.4508]]}, "definitions": "The barrier for holes is the channel's valence edge less the insulator's, and that for electrons is the insulator's conduction edge less the channel's. By our own rule, the glass's valence edge passes over one filled level for every 20 anions, which in oxides usually puts it 0.2 to 0.7 eV under the highest, and with nitrogen can put it further. Its conduction edge passes over up to as many empty levels that are spread over fewer than ten atoms.", "run_times": ["r²SCAN and HSE06 on the channel's crystal in our DFT code (8 atoms): 9 s on 16 vCPUs (AMD EPYC).", "melt, quench and vibrations of the glass with PET-MAD, 6 runs (110 atoms): 2,255 to 2,352 s each on 4 vCPUs (AMD EPYC).", "r²SCAN relaxation of the glass in our DFT code, 6 runs (110 atoms): 158 to 882 s each on 16 vCPUs (AMD EPYC, Intel Xeon).", "levels of the glass in our DFT code, once with HSE06 and twice with dielectric-dependent PBE0, 6 runs (110 atoms): 280 to 1,529 s each on 16 vCPUs (AMD EPYC, Intel Xeon).", "melt and quench of the insulator on the channel with PET-MAD, 10 runs (235 atoms): 532 to 2,068 s each on 16 vCPUs (AMD EPYC, Intel Xeon).", "r²SCAN relaxation of the stack in our DFT code, 10 runs (235 atoms): 98 to 202 s each on 16 vCPUs (AMD EPYC, Intel Xeon)."]}